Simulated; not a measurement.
{"material": "amorphous SiO₂/largely crystalline HfO₂ with an oxide layer of Nb, at 3.6×10¹⁴ cations/cm²", "family": "thinner and thicker dipole layers between amorphous silica and largely crystalline hafnia", "design": {"dopant": "Nb", "codopant": null, "share": 50, "cations": 4}, "added_cations_1e14_per_cm2": {"Nb": 3.63}, "method": "Learned potentials made this structure. NEP89 quenched the two films, and PET-MAD relaxed them, and then, with every mass set to 25 u, melted the middle of the stack at 5000 K, held it at 3200 K for 4.5 ps, cooled it to 1400 K in 9 ps and then to 100 K, and relaxed it. r²SCAN at 500 eV (PAW, Γ point, dipole correction) then relaxed it for up to 12 steps, towards 0.12 eV/Å. Atoms tagged 0 stayed where the potentials put them, and those tagged 2 moved as one body. The undoped stacks' and crystalline oxides' values were calculated beforehand in the DFT code, with the same PAW files. A threshold shift is the vacuum step of a blank, which is the same stack with a layer of HfO₂, less this stack's. The blank's layer has as many cations as this one. What HSE06 adds to the blank is taken from a blank with eight. No cell was tested for whether bonds still join the silica to the hafnia.", "check_against_measurements": "At this dose the method failed its check. With La, Al and Y, mean shifts from the blank were 0.165 V off, where predicting no shift gives 0.166, though the three came out in the measured order. From the stack with no layer, which wasn't the check's zero, they were 0.05 V off. The measured values were interpolated or scaled from other doses, and the other elements and quantities are unchecked at this one. No measured shift was compared for Nb.", "limits": "There is no silicon channel, gate metal or fixed charge, and the layer was put at the interface by hand. The potentials have no explicit long-range electrostatics. PET-MAD's energies favour large dipoles more than r²SCAN's do, so it probably exaggerates differences between layers. The slab's free faces can set its gap. The melt's height is fixed by an assumed volume for each oxide, which the added thickness mostly repeats.", "note": "This is one small glass. Its step scatters from glass to glass by 0.6 to 1.2 V, depending on the layer, so only the mean of many is a prediction. A state's shares are as the DFT code divides it among the atoms, and another division would give other shares.", "zero_of_the_shifts": "The blank only adds HfO₂ to HfO₂, which should shift nothing, yet its vacuum step lies 0.21 ± 0.05 V from that of the stack with no layer, for an unknown cause. So the zero of these shifts is unsure by about that much, and those from the blank were mostly more negative than the measured ones.", "threshold_shift_of_all_cells_V": {"mean": -0.245, "standard_error": 0.067, "cells": 128, "mean_from_the_stack_with_no_layer": -0.032}, "r2SCAN": {"vacuum_step_hafnia_less_silica_eV": -2.087, "slab_gap_eV": 3.571, "highest_filled_state_shares": {"O": 0.96, "Si": 0.01, "Hf": 0.03, "Nb": 0.0}, "lowest_empty_state_shares": {"O": 0.32, "Si": 0.0, "Hf": 0.08, "Nb": 0.6}, "threshold_shift_V": 0.967, "largest_force_left_eV_per_angstrom": 0.115, "dopants": {"Nb": {"effective_coordination_number": 4.74, "oxygen_bond_angstrom": 1.922, "share_of_its_oxygens_on_Si": 0.29, "share_of_its_oxygens_on_Hf": 0.67}}, "Si_O_Si_bridges": 44, "oxygens_on_one_Si": 8, "O_O_bonds": 0}, "HSE06_on_that_structure": {"vacuum_step_hafnia_less_silica_eV": -2.216, "slab_gap_eV": 4.69}, "structure_from_the_learned_potentials": {"cell_angstrom": [10.5, 10.5, 28.0], "elements": "O O O O Si O O Si O O O Si O O Si O O Si O O O O O O O O O O Si O Si O Si O O Si O Si O O O O Si O Si O O Si O O Si Si Si O O Si O O O O O Si Si O Si Si O Si Si Si O O O O O O O O O O O Hf Hf O Hf Hf O O O O O O O O O O O O O Hf O Hf O Hf O O O Hf O O O O Hf O O O O O Hf O Hf O Hf Hf Hf Hf Hf Hf Hf Hf O O O Hf Hf O O Hf O O O Hf O Hf O Nb O O O O Nb O O Nb O O O Nb", "tags": "10111101010011110011001101001001100010001001010101010111000000010100100111211111222121211122212122222212121112221111221211211111212212222222111211111111111111", "positions_angstrom": [[0.85, 1.755, 9.91], [8.316, 8.392, 5.41], [0.427, 4.145, 14.769], [0.202, 2.697, 12.254], [0.557, 3.108, 10.723], [8.44, 6.842, 12.336], [6.318, 6.711, 5.231], [3.372, 2.757, 11.232], [1.421, 1.264, 5.485], [6.276, 0.292, 10.396], [6.534, 1.057, 5.91], [5.37, 5.598, 5.923], [4.209, 9.403, 10.218], [4.41, 5.006, 9.39], [7.223, 9.656, 11.068], [10.258, 8.321, 11.204], [9.181, 1.003, 5.551], [1.27, 0.757, 8.782], [8.206, 10.459, 12.062], [0.337, 6.008, 12.385], [0.269, 9.429, 5.686], [5.67, 9.144, 5.718], [6.451, 8.398, 11.789], [3.212, 7.394, 9.06], [2.613, 5.385, 7.526], [6.486, 5.722, 10.915], [7.86, 4.992, 8.087], [8.038, 2.604, 7.268], [4.918, 5.279, 10.892], [3.978, 0.631, 5.686], [2.709, 4.539, 6.142], [9.34, 6.23, 9.976], [3.555, 7.961, 10.546], [3.137, 3.019, 6.439], [5.168, 0.045, 7.983], [8.206, 8.943, 8.31], [1.285, 9.833, 9.585], [0.126, 0.5, 6.068], [1.202, 4.577, 5.549], [2.591, 0.856, 7.855], [2.773, 1.978, 12.534], [9.595, 8.329, 7.731], [6.825, 8.054, 5.992], [4.225, 6.709, 11.345], [2.78, 1.459, 6.354], [4.008, 1.614, 10.155], [8.992, 4.563, 5.748], [6.857, 6.818, 12.09], [10.44, 6.802, 5.757], [5.323, 3.82, 14.919], [10.389, 5.257, 6.23], [1.054, 9.235, 11.073], [3.793, 6.082, 8.366], [1.03, 10.384, 12.226], [9.781, 3.774, 9.954], [8.21, 0.451, 13.608], [3.939, 5.173, 5.254], [8.042, 10.459, 7.744], [7.034, 8.044, 7.621], [0.086, 0.824, 7.681], [4.993, 6.322, 7.323], [9.786, 8.22, 6.116], [7.77, 4.099, 6.738], [8.088, 8.966, 9.887], [9.235, 4.966, 8.957], [4.849, 0.272, 9.617], [6.305, 4.276, 6.079], [5.329, 0.082, 6.36], [9.769, 6.798, 11.436], [7.97, 1.132, 6.633], [10.423, 5.112, 7.865], [2.278, 8.27, 11.458], [6.809, 9.616, 16.938], [9.732, 3.679, 19.182], [5.7, 7.186, 22.715], [9.888, 7.163, 19.083], [4.605, 3.694, 19.127], [7.22, 5.11, 16.708], [4.442, 9.018, 16.992], [7.051, 3.69, 18.868], [8.463, 1.934, 20.952], [1.743, 8.931, 22.341], [4.329, 0.182, 21.242], [9.647, 6.738, 15.211], [9.576, 3.684, 21.242], [8.436, 3.634, 17.515], [5.741, 5.429, 20.759], [1.635, 3.858, 18.41], [7.14, 1.997, 16.86], [7.053, 7.185, 18.428], [8.142, 7.18, 22.767], [2.89, 0.182, 22.766], [3.214, 5.432, 20.954], [4.856, 0.122, 14.938], [0.449, 7.184, 22.713], [4.53, 1.697, 16.946], [5.7, 3.682, 22.717], [0.492, 8.93, 20.756], [2.89, 3.682, 22.769], [1.742, 5.432, 22.341], [8.141, 0.181, 22.765], [6.995, 8.931, 22.342], [1.921, 8.998, 17.067], [1.743, 1.93, 22.341], [1.786, 6.744, 18.229], [0.491, 5.432, 20.755], [9.666, 1.95, 17.253], [0.503, 8.791, 18.51], [4.584, 7.247, 19.126], [3.213, 1.933, 20.953], [8.465, 8.931, 20.952], [8.462, 5.433, 20.951], [8.535, 7.003, 16.948], [9.426, 8.908, 17.217], [4.568, 5.784, 16.972], [1.988, 0.896, 14.99], [8.141, 3.683, 22.769], [5.741, 1.924, 20.759], [3.126, 0.242, 16.532], [0.49, 1.923, 20.757], [5.763, 5.459, 18.608], [10.043, 0.118, 19.036], [6.993, 1.93, 22.343], [5.761, 8.962, 18.673], [5.797, 1.999, 15.257], [3.19, 7.299, 16.698], [5.672, 1.975, 18.648], [5.774, 5.738, 15.226], [4.328, 3.683, 21.245], [0.638, 2.041, 18.665], [2.89, 7.182, 22.767], [5.741, 8.93, 20.759], [4.647, 0.17, 19.15], [9.579, 0.183, 21.24], [6.993, 5.432, 22.343], [3.213, 8.932, 20.952], [0.45, 3.684, 22.711], [4.328, 7.184, 21.242], [5.7, 0.183, 22.715], [0.449, 0.182, 22.713], [2.055, 0.945, 18.02], [8.454, 0.256, 17.549], [7.256, 1.71, 13.947], [9.579, 7.183, 21.24], [7.045, 7.387, 15.662], [0.615, 5.352, 18.703], [4.515, 3.881, 11.637], [6.161, 6.179, 13.37], [9.772, 5.29, 17.326], [4.599, 7.565, 15.022], [0.518, 5.838, 14.351], [9.749, 0.776, 14.051], [2.058, 6.535, 15.278], [5.898, 9.005, 15.332], [2.102, 3.697, 10.688], [7.426, 9.715, 14.394], [7.231, 0.343, 19.027], [1.055, 1.33, 13.371]]}, "structure_after_r2SCAN": {"cell_angstrom": [10.5, 10.5, 28.0], "elements": "O O O O Si O O Si O O O Si O O Si O O Si O O O O O O O O O O Si O Si O Si O O Si O Si O O O O Si O Si O O Si O O Si Si Si O O Si O O O O O Si Si O Si Si O Si Si Si O O O O O O O O O O O Hf Hf O Hf Hf O O O O O O O O O O O O O Hf O Hf O Hf O O O Hf O O O O Hf O O O O O Hf O Hf O Hf Hf Hf Hf Hf Hf Hf Hf O O O Hf Hf O O Hf O O O Hf O Hf O Nb O O O O Nb O O Nb O O O Nb", "tags": "10111101010011110011001101001001100010001001010101010111000000010100100111211111222121211122212122222212121112221111221211211111212212222222111211111111111111", "positions_angstrom": [[0.858, 1.761, 9.918], [8.316, 8.392, 5.41], [0.111, 4.58, 14.928], [0.235, 2.812, 12.241], [0.582, 3.144, 10.683], [8.432, 6.943, 12.293], [6.318, 6.711, 5.231], [3.386, 2.81, 11.169], [1.421, 1.264, 5.485], [6.27, 0.376, 10.352], [6.534, 1.057, 5.91], [5.37, 5.598, 5.923], [4.201, 9.453, 10.211], [4.423, 5.028, 9.4], [7.246, 9.778, 11.022], [10.253, 8.38, 11.156], [9.181, 1.003, 5.551], [1.27, 0.757, 8.782], [8.226, 10.655, 11.961], [0.325, 6.117, 12.384], [0.269, 9.429, 5.686], [5.67, 9.144, 5.718], [6.459, 8.536, 11.747], [3.226, 7.41, 9.05], [2.613, 5.385, 7.526], [6.49, 5.8, 10.925], [7.86, 4.992, 8.087], [8.038, 2.604, 7.268], [4.929, 5.331, 10.894], [3.978, 0.631, 5.686], [2.709, 4.539, 6.142], [9.347, 6.24, 9.964], [3.556, 8.004, 10.525], [3.137, 3.019, 6.439], [5.168, 0.045, 7.983], [8.206, 8.943, 8.31], [1.31, 9.846, 9.582], [0.126, 0.5, 6.068], [1.202, 4.577, 5.549], [2.591, 0.856, 7.855], [2.77, 2.026, 12.46], [9.595, 8.329, 7.731], [6.825, 8.054, 5.992], [4.233, 6.76, 11.336], [2.78, 1.459, 6.354], [4.016, 1.672, 10.105], [8.992, 4.563, 5.748], [6.853, 6.959, 12.043], [10.44, 6.802, 5.757], [5.323, 4.176, 14.865], [10.389, 5.257, 6.23], [1.067, 9.266, 11.069], [3.793, 6.082, 8.366], [1.035, 10.403, 12.228], [9.779, 3.776, 9.946], [8.198, 0.684, 13.499], [3.939, 5.173, 5.254], [8.042, 10.459, 7.744], [7.034, 8.044, 7.621], [0.086, 0.824, 7.681], [4.993, 6.322, 7.323], [9.786, 8.22, 6.116], [7.77, 4.099, 6.738], [8.099, 9.01, 9.885], [9.235, 4.966, 8.957], [4.841, 0.313, 9.591], [6.305, 4.276, 6.079], [5.329, 0.082, 6.36], [9.762, 6.863, 11.399], [7.97, 1.132, 6.633], [10.423, 5.112, 7.865], [2.286, 8.297, 11.452], [6.771, 10.103, 16.796], [9.708, 4.154, 19.079], [5.684, 7.668, 22.608], [9.867, 7.662, 18.997], [4.59, 4.163, 19.014], [7.132, 5.568, 16.675], [4.418, 9.417, 16.892], [7.051, 4.133, 18.793], [8.447, 2.417, 20.846], [1.727, 9.414, 22.234], [4.313, 0.665, 21.135], [9.547, 7.251, 15.114], [9.561, 4.167, 21.135], [8.409, 4.107, 17.416], [5.725, 5.911, 20.652], [1.585, 4.337, 18.266], [7.124, 2.459, 16.765], [7.023, 7.687, 18.36], [8.126, 7.663, 22.66], [2.875, 0.664, 22.659], [3.198, 5.915, 20.847], [4.809, 0.526, 14.828], [0.434, 7.666, 22.606], [4.54, 2.122, 16.832], [5.684, 4.164, 22.61], [0.477, 9.413, 20.649], [2.875, 4.164, 22.662], [1.726, 5.914, 22.234], [8.126, 0.664, 22.658], [6.979, 9.413, 22.236], [1.902, 9.438, 17.008], [1.727, 2.412, 22.234], [1.753, 7.194, 18.157], [0.475, 5.915, 20.648], [9.634, 2.419, 17.158], [0.461, 9.284, 18.424], [4.562, 7.716, 19.033], [3.198, 2.416, 20.846], [8.449, 9.414, 20.845], [8.446, 5.915, 20.844], [8.484, 7.512, 16.855], [9.395, 9.394, 17.118], [4.482, 6.212, 16.914], [1.949, 1.191, 14.96], [8.126, 4.166, 22.662], [5.725, 2.406, 20.652], [3.134, 0.654, 16.493], [0.474, 2.406, 20.65], [5.732, 5.921, 18.513], [10.005, 0.599, 18.941], [6.978, 2.413, 22.236], [5.747, 9.423, 18.558], [5.82, 2.363, 15.148], [3.117, 7.715, 16.595], [5.657, 2.44, 18.534], [5.695, 6.111, 15.197], [4.312, 4.166, 21.138], [0.609, 2.518, 18.55], [2.875, 7.664, 22.66], [5.726, 9.412, 20.652], [4.607, 0.638, 19.029], [9.563, 0.665, 21.133], [6.978, 5.914, 22.236], [3.198, 9.414, 20.845], [0.435, 4.166, 22.604], [4.313, 7.666, 21.136], [5.685, 0.666, 22.608], [0.434, 0.665, 22.606], [2.024, 1.414, 17.926], [8.419, 0.731, 17.441], [7.288, 1.978, 13.855], [9.563, 7.665, 21.133], [6.914, 7.795, 15.633], [0.571, 5.823, 18.603], [4.521, 3.927, 11.633], [6.146, 6.423, 13.354], [9.679, 5.81, 17.268], [4.503, 7.958, 14.902], [0.38, 6.199, 14.356], [9.73, 0.921, 13.998], [1.953, 6.872, 15.243], [5.81, 9.392, 15.212], [2.118, 3.741, 10.606], [7.336, 9.97, 14.225], [7.202, 0.799, 18.922], [1.057, 1.412, 13.297]]}, "run_times": ["melt and quench of 2 cells with the learned potential PET-MAD, 64 runs (158 atoms): 1,985 to 5,702 s each on 4 vCPUs (AMD EPYC, Intel Xeon).", "r²SCAN relaxation, 128 runs (158 atoms): 85 to 743 s each on 16 vCPUs (AMD EPYC, Intel Xeon).", "HSE06 single point, 4 runs (158 atoms): 402 to 542 s each on 16 vCPUs (AMD EPYC)."]}